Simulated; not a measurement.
{"step": "Al(N(CH3)3)* → Al* + N(CH3)3*", "face": "Al₃Ta(110)", "about": "Part of a network of reactions for the thermal atomic layer deposition of Al3Ta on itself. The slab was cut from the crystal at rev-vdW-DF2's lattice (a = 3.846, c = 8.550 Å), and is 8.1 Å thick, with its lowest 57% of atoms held and Al outermost. In rev-vdW-DF2 it had the lowest surface energy of 23 endings of 9 low-index faces that aren't polar, each in its smallest cell, at chemical potentials midway between those of the film's equilibria with its two neighbouring solids. In rev-vdW-DF2's tests of this slab with Cl, CO and an adatom, a finer k-mesh than the energies' moved an energy of adsorption by up to 0.01 eV (0.7%), a wider cell (where the site was the same) by 0.01 eV (0.6%), and more held layers by 0.04 eV (2.3%), where the percentages are of those energies' mean size.", "method": "Plane-wave PAW DFT in our DFT code. rev-vdW-DF2 made the structures and vibrations, from starts that learned potentials proposed, and r²SCAN+rVV10, optB88-vdW and RPBE are single points on those structures. optB88-vdW is close kin to rev-vdW-DF2, so their agreement shows little, and RPBE has no dispersion, so it binds large fragments too weakly. A star marks what is adsorbed. Each fragment is alone in its cell on a clean face, where a film that grows is crowded and rough. Energies are electronic, with no zero-point energy unless they say so. The slab is Al66Ta18, with its lowest 48 atoms held, in a cell of 1.40 nm² by 27.5 Å, with a dipole correction. Its k-mesh is 2×2 shifted for structures and 3×3 for energies, which are extrapolated from a Gaussian smearing of 0.2 eV. Each energy had a search for lower electronic states. rev-vdW-DF2's also tested for a magnet, and the other methods have spin only where it found one. Wavenumbers are with the slab held still, so by the reduced mass the stretch of a bond to one of its atoms is too low, by up to about half where that atom is much the lighter. Reactants and products are each at their lowest found, and apart, from runs that aren't among those timed here. Atoms count as bonded within 1.22 times the sum of their covalent radii plus 0.1 Å, and hollows of different stacking aren't told apart.", "search": "The learned potential PET-MAD began 18 scans and 40 guesses with the bonds half made, and refined the lowest, which it also tried at 24 other places. Another learned potential climbed from 32 copies of the lowest tops. DFT tried 2 of the lowest paths, and a lower one may exist. Moves between sites and conformers are taken to be faster than the step. One calculator jumped between all these structures, which is the likely cause of any warning on its trajectory's energy.", "known_errors": ["Against 15 barriers of small molecules on Ru, Rh, Ir and NiAl, derived from measurements (three are those of functionals that match molecular beams, one of them RPBE), the mean absolute error was 0.41 eV (46% of the mean size) in rev-vdW-DF2, 0.50 (55%) in r²SCAN+rVV10, 0.35 (39%) in optB88-vdW and 0.16 (18%) in RPBE. On average rev-vdW-DF2 put the 7 from the gas 0.56 eV (77%) too low, the 5 splittings on the surface 0.29 eV (31%) too low and the 3 recombinations 0.28 eV (22%) too high. In rev-vdW-DF2, 29 differences between them of over 0.2 eV (0.87 on average) were 58% off, and 86% had the right sign. So rev-vdW-DF2 missed our pass mark (0.2 eV and 25%, with differences under 50% off and 85% right in sign). RPBE met it. Trends between faces are barely tested. No measured case had a halogen, a precursor or a large ligand, or was on Mo or a silicide.", "In all 26 whole reactions that were checked against tabulated enthalpies (of metal halides, carbonyls and RuO₄), all four methods put the way from the gaseous precursor to the film too far uphill, by a mean 1.6 to 1.9 eV a molecule (47% to 57% of the mean size). Their spread doesn't show this error, and how it's shared among the steps is unknown.", "A random 162 steps were searched again on PET-MAD alone, about three times as hard and from another seed. In rev-vdW-DF2 its top was over 0.1 eV lower (about 14% of a typical barrier) in 24, and that much higher in 11. Only 10 of the lower ones were converged saddles that lead to the products, and those were at most 0.5 eV lower.", "As a test of the program alone, VASP made r²SCAN+rVV10 single points on the same structures for 1099 steps of smaller fragments without spin. Its barriers differed from our DFT code's by a mean 0.004 eV (0.6% of their mean size), and by at most 0.03."], "outcome": "The top is a saddle that was converged on DFT's forces, with a negative curvature along its mode. DFT relaxations from its two sides gave the structures before and after it. Those could stop at 0.05 eV/Å, so either may be a shelf and no true minimum.", "top_above_the_reactants_eV": {"rev-vdW-DF2": 0.22, "r²SCAN+rVV10": 0.31, "optB88-vdW": 0.19, "RPBE": 0.18, "range": "0.13 eV, 58% of their mean size (0.12 eV without RPBE)"}, "reaction_energy_eV": {"rev-vdW-DF2": -0.45, "r²SCAN+rVV10": -0.45, "optB88-vdW": -0.47, "RPBE": -0.23, "range": "0.24 eV, 60% of their mean size (0.02 eV without RPBE)", "signs": "agree"}, "rates": {"about": "By transition-state theory, at kT/h over the highest in free energy of the top and the two sides, with no tunnelling, diffusion or count of equivalent paths. Where two fragments meet, a constant is per site, and is to be multiplied by both coverages. The adsorbate's atoms vibrate harmonically on a rigid slab, with imaginary modes and those under 50 cm⁻¹ raised to that, which understates the entropy of what is loosely bound.", "°C": [200, 300, 400], "forward": {"rev-vdW-DF2_zero_point_change_to_the_top_eV": -0.04, "rev-vdW-DF2_prefactor_over_the_top_at_300_°C_per_s": "6.8e+12", "log10_rate_constant_per_s": {"rev-vdW-DF2": [10.9, 11.3, 11.5], "r²SCAN+rVV10": [9.9, 10.5, 10.8], "optB88-vdW": [11.2, 11.5, 11.7], "RPBE": [11.4, 11.7, 11.9], "range": [1.5, 1.2, 1.1], "range_without_RPBE": [1.3, 1.0, 0.9]}}, "backward": {"rev-vdW-DF2_zero_point_change_to_the_top_eV": -0.05, "rev-vdW-DF2_prefactor_over_the_top_at_300_°C_per_s": "2.2e+13", "log10_rate_constant_per_s": {"rev-vdW-DF2": [6.6, 7.8, 8.7], "r²SCAN+rVV10": [5.6, 7.0, 8.0], "optB88-vdW": [6.7, 7.9, 8.8], "RPBE": [9.4, 10.2, 10.7], "range": [3.8, 3.2, 2.7], "range_without_RPBE": [1.1, 0.9, 0.8]}}}, "in_rev-vdW-DF2": {"apart": {"Al(N(CH3)3)*": "Al to 5 Al", "Al*": "Al to 5 Al", "N(CH3)3*": "N to 1 Al"}, "along_the_path": {"before": {"eV_against_the_top_on_the_structures_mesh": -0.22, "parting_Al1–N6_Å": 2.26, "bonded": "Al to 5 Al"}, "top": {"eV_against_the_top_on_the_structures_mesh": 0.0, "parting_Al1–N6_Å": 3.11, "bonded": "Al to 5 Al"}, "after": {"eV_against_the_top_on_the_structures_mesh": -0.44, "parting_Al1–N6_Å": 3.61, "bonded": "Al to 5 Al; N to 1 Al"}}, "at_the_top": {"bonds_to_the_slab_Å": {"Al1–Al(s)": [2.68, 2.8, 2.83, 2.85, 2.93]}, "own_bonds_Å": {"C2–N6": 1.46, "N6–C7": 1.46, "N6–C11": 1.46}, "bader_charge_e": 0.04, "bader_charges_e": {"Al1": 0.07, "C2": 0.33, "N6": -0.98, "C7": 0.33, "C11": 0.32}, "work_function_eV": {"clean": 4.01, "with_it": 3.64}, "largest_move_of_a_slab_atom_Å": 0.24, "wavenumbers_cm-1": "41i 44 52 69 79 103 111 190 213 250 268 282 377 415 416 811 1021 1023 1032 1077 1079 1168 1250 1257 1386 1388 1419 1421 1425 1428 1442 1450 1454 2828 2834 2843 2951 2953 2966 2999 3000 3012", "structure_Å": "Al1 0.00 0.00 1.39; C2 0.74 -1.32 4.51; H3 1.11 -1.64 5.50; H4 -0.21 -1.84 4.31; H5 0.53 -0.24 4.54; N6 1.69 -1.61 3.45; C7 2.93 -0.86 3.63; H8 3.44 -1.12 4.58; H9 2.71 0.22 3.63; H10 3.62 -1.06 2.79; C11 1.95 -3.04 3.36; H12 1.01 -3.58 3.14; H13 2.37 -3.44 4.31; H14 2.66 -3.26 2.56; Al(s) -0.12 0.05 -1.29; Al(s) -1.45 -2.07 0.07; Al(s) 1.24 2.18 0.07; Al(s) 1.24 -2.10 0.03; Al(s) -1.45 2.17 0.05"}}, "run_times": ["a search for a fragment's poses with the learned potential PET-MAD (98 atoms): 459 s on 16 vCPUs (AMD EPYC).", "a search for a step's saddles with the learned potential PET-MAD (98 atoms): 2,074 s on 16 vCPUs (AMD EPYC).", "rev-vdW-DF2 search for a saddle and its ends in our DFT code, with the learned potential PET-MAD choosing the steps (98 atoms): 1,811 s on 16 vCPUs (Intel Xeon).", "rev-vdW-DF2 relaxation of a slab in our DFT code (84 atoms): 35 s on 16 vCPUs (AMD EPYC).", "rev-vdW-DF2 single point on a slab in our DFT code, with a search for lower electronic states, 3 runs (84 to 98 atoms): 17 to 411 s each on 16 vCPUs (AMD EPYC, Intel Xeon).", "r²SCAN+rVV10 single point on a slab in our DFT code, with a search for lower electronic states, 2 runs (84 to 98 atoms): 101 to 336 s each on 16 vCPUs (AMD EPYC).", "optB88-vdW single point on a slab in our DFT code, with a search for lower electronic states, 2 runs (84 to 98 atoms): 38 to 58 s each on 16 vCPUs (AMD EPYC).", "RPBE single point on a slab in our DFT code, with a search for lower electronic states, 2 runs (84 to 98 atoms): 38 to 43 s each on 16 vCPUs (AMD EPYC).", "searches for saddles and their ends with a learned potential, and not DFT (98 atoms): 34 s on one shared H100.", "rev-vdW-DF2 force constants of an adsorbate by finite differences in our DFT code, 3 runs (98 atoms): 443 to 885 s each on 16 vCPUs (AMD EPYC, Intel Xeon)."]}